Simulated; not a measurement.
{"formula": "Tl2CeAg2S4", "space_group": "C2/m", "property": "relaxed structure and formation energy", "method": {"name": "r²SCAN+rVV10", "program": "our DFT code", "known_error": "On compounds with a large volume per atom in our tests, it missed measured formation enthalpies by 0.06 eV per atom and volumes by 1.7% on average. Its competing phases and elements may have used any of our builds. Put on one zero, their energies agreed within 0.13 meV per atom in nine of ten, but about one magnetic run in fifty ended in another state."}, "notes": ["A learned potential took the relaxation's first steps, and DFT finished it. No distortion of lower symmetry was looked for, except any that an order of spins or orbitals brings, so the crystal may be unstable against one.", "The values with spin–orbit coupling rest on a further run, with no atom moved. All the others leave it out. In our tests on six compounds, our DFT code and VASP differed by 0.01 eV per atom on average in the coupling's effect on the formation energy.", "The hull is built from a list of measured and predicted phases of these elements, in the same method. Most of those were relaxed by a learned potential and then loosely by DFT, which in a few left the potential's cell as it was.", "In our tests the cohesive energies of 22 transition metals missed by 0.4 eV per atom on average, and a compound carries its elements' errors in proportion.", "Without spin–orbit coupling, which lowers free atoms of Tl, Pb, Bi and Po, the cohesive energy is too high.", "A label such as S1 counts that element's sites, in the structure's order.", "The formation energy is relative to hcp Tl, fcc Ag, fcc Ce and orthorhombic S₈.", "Our list of phases has no other structure of this formula, so none was compared.", "r²SCAN leaves the 4f electron of trivalent Ce at the Fermi level, which can make an insulator a metal. A partly filled 4f shell has several states in r²SCAN, and a calculation can end in one that is up to 0.1 eV per atom above the lowest.", "r²SCAN+rVV10 puts Cu's and Ag's filled d levels too high, so such a compound's gap is typically 0.6 to 1.1 eV too narrow, and can close.", "With spin–orbit coupling a gap in r²SCAN+rVV10 is usually too narrow, so it needn't be nearer the real one than the gap without."], "caution": "Some of these results are doubtful; see the notes after them.", "values": {"formation_energy_eV_per_atom": -0.9, "energy_above_hull_meV_per_atom": 0, "cohesive_energy_eV_per_atom": 3.98, "band_gap_eV": 0.75, "gap_is_direct": false, "least_direct_gap_eV": 0.78, "density_g_per_cm3": 6.85, "volume_Å3_per_atom": 24.04, "magnetic_order": "none", "formation_energy_with_spin_orbit_eV_per_atom": -0.866, "band_gap_with_spin_orbit_eV": 0.62, "least_direct_gap_with_spin_orbit_eV": 0.7, "dimensions_of_bonding": 3, "is_polar": false, "nearest_neighbours_Å": {"Ag–S": 2.5, "Ce–S": 2.76, "Tl–S": 3.21}, "neighbours": {"Tl": "7 S (3 at 3.21, 2 at 3.34 and 2 at 3.51 Å) and 3 Ag (1 at 3.52 and 2 at 3.59 Å)", "Ag": "4 S (1 at 2.50, 2 at 2.60 and 1 at 2.66 Å), 2 Ag at 2.89 Å, 2 Ce at 3.42 Å and 3 Tl (1 at 3.52 and 2 at 3.59 Å) [AgS₄ tetrahedron, angles 105 to 114°]", "Ce": "6 S at 2.76 Å and 4 Ag at 3.42 Å [CeS₆ octahedron, angles 83 to 97°]", "S1": "3 Ag (2 at 2.60 and 1 at 2.66 Å), 1 Ce at 2.76 Å and 3 Tl at 3.21 Å", "S2": "1 Ag at 2.50 Å, 2 Ce at 2.76 Å and 4 Tl (2 at 3.34 and 2 at 3.51 Å)"}, "shortest_distances_of_other_pairs_Å": {"Tl–Tl": 3.86}, "lowest_mixture_of_other_formulas": [{"formula": "TlCeAgS3", "space_group": "Cmcm", "share_of_atoms": 0.571, "formation_energy_eV_per_atom": -1.203, "structure_is_by_analogy": true}, {"formula": "Tl2Ag4S3", "space_group": "Pmmn", "share_of_atoms": 0.286, "formation_energy_eV_per_atom": -0.235, "structure_is_by_analogy": true}, {"formula": "Tl4CeS4", "space_group": "C2/m", "share_of_atoms": 0.143, "formation_energy_eV_per_atom": -1.008, "structure_is_from": "Alexandria"}], "energy_above_that_mixture_meV_per_atom": -2}, "structure": {"cell": {"a": 14.923, "b": 4.122, "c": 7.552, "beta": 111.33}, "sites": [["Tl", "4i", 0.1377, 0, 0.5678], ["Ag", "4i", 0.3209, 0, 0.0211], ["Ce", "2a", 0, 0, 0], ["S", "4i", 0.1961, 0, 0.198], ["S", "4i", 0.4935, 0, 0.2384]], "relaxed_in": "r²SCAN+rVV10", "before_relaxation": {"source": "a calculated one from the Alexandria database", "space_group": "C2/m", "cell": {"a": 15.099, "b": 4.172, "c": 7.699, "beta": 111.39}, "sites": [["Tl", "4i", 0.1383, 0, 0.5679], ["Ag", "4i", 0.3221, 0, 0.0206], ["Ce", "2a", 0, 0, 0], ["S", "4i", 0.1955, 0, 0.1935], ["S", "4i", 0.4942, 0, 0.2339]]}}, "notes_on_the_results": {"notes": ["Through its 7 S, Tl shares faces with 3 Tl and 1 Ce, edges with 4 Tl, 3 Ag and 1 Ce, and corners with 7 Ag and 6 Ce. Through its 4 S, Ag shares edges with 3 Tl, 2 Ag and 2 Ce, and corners with 7 Tl, 2 Ag (Ag–S–Ag 105°) and 1 Ce. Through its 6 S, Ce shares faces with 2 Tl, edges with 2 Tl, 4 Ag and 2 Ce, and corners with 12 Tl and 2 Ag.", "The relaxed crystal is itself among the listed phases, one from Alexandria.", "No moments survive from a start with parallel spins.", "The band gap is indirect, from Γ to the zone-boundary point k = (0.5, 0.5, −0.5). The least direct gap lies at Γ. Here k is in the reciprocal axes of the conventional cell.", "Its Ce comes out tetravalent, with no moment, which is doubtful in a compound without N, O, F or Cl: in our tests Ce was trivalent in all 30 such compounds that had a gap and a measured structure, though most of their formulas ask for that. So the real crystal, if it exists, may have moments on Ce, and then a narrower gap or none, whatever the method's usual error."]}, "run_times": {"relaxation_and_ground_state": ["The learned potential PET-MAD, first guess at the structure, which DFT may not use (9 atoms): 16 s on 4 vCPUs (AMD EPYC).", "Our DFT code, r²SCAN+rVV10 single point, 3 runs (9 atoms): from 15 s (60 k-points) to 24 s (192 k-points) on 4 vCPUs (Intel Xeon), summing to 60 s.", "Our DFT code, r²SCAN+rVV10 relaxation, 2 runs (9 atoms): 13 s (200 k-points, 2 steps) and 17 s (80 k-points, 7 steps) on 16 vCPUs (Intel Xeon).", "Our DFT code, r²SCAN+rVV10 single point with band energies, 2 runs (9 atoms, 108 k-points): 13 s (bands at 179 k-points) and 14 s (bands at 50 k-points) on 16 vCPUs (Intel Xeon).", "Our DFT code, r²SCAN+rVV10+SOC single point with band energies, 2 runs (9 atoms, 60 k-points): 6 s (bands at 11 k-points) and 16 s (with a search for the band edges over many further k-points) on 16 vCPUs.", "Together these used 26 vCPU-minutes."]}}